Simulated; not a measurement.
{"formula": "Li2PtI6", "space_group": "R-3", "property": "band gap", "method": {"name": "HSE06, without phonons or spin–orbit coupling, but for the values that name the coupling", "program": "dft", "known_error": "In our tests on nine compounds of Pd, Pt or Ir without moments, none an oxide, fluoride or chloride, HSE06 missed the measured gap by 0.3 eV on average, either way."}, "notes": ["HSE06's band edges were sought on its k-mesh, at points where the ground state's bands lie at or near their edges, and where its own levels pointed to a narrower gap. So a place that symmetry doesn't fix is usually taken from those bands, and is only rough.", "The change that spin–orbit coupling makes to the gap is from HSE06 made self-consistent with it.", "Coordinates of k are in the reciprocal axes of the conventional cell."], "structure": {"cell": {"a": 7.084, "c": 19.697}, "sites": [["Li", "6c", 0, 0, 0.3303], ["Pt", "3a", 0, 0, 0], ["I", "18f", 0.0098, 0.313, 0.0802]], "relaxed_in": "r²SCAN+rVV10", "starting_structure": "a calculated one, made by putting other elements into a structure from the Materials Project or the Crystallography Open Database and relaxing it with the learned potential PET-OMat"}, "values": {"band_gap_eV": 1.77, "gap_type": "indirect", "valence_top_at": "Γ", "conduction_bottom_at": "near k = (0.36, −0.23, 1.07)", "least_direct_gap_eV": 2.1, "least_direct_gap_at": "near k = (0.39, −0.22, 0.61)", "band_gap_with_spin_orbit_eV": 1.43, "least_direct_gap_with_spin_orbit_eV": 1.8}, "ground_state": {"method": "r²SCAN+rVV10", "program": "dft", "energy_above_hull_meV_per_atom": 0, "band_gap_eV": 1.25, "band_gap_with_spin_orbit_eV": 0.96, "magnetic_order": "none"}, "run_times": {"this_property": ["HSE06 single point with band energies, 2 runs (9 atoms): 11 s (16 k-points, bands at 3 k-points) and 19 s (4×4×4 k-mesh, bands at 2 k-points) on 16 vCPUs (AMD EPYC).", "HSE06+SOC single point with band energies (9 atoms, 16 k-points, bands at 3 k-points): 1.9 min on 16 vCPUs (AMD EPYC).", "Together these used 39 vCPU-minutes."]}}